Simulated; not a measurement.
{"formula": "CsRb2K3Cl6", "space_group": "C2/m", "property": "orbital make-up of the electronic states", "method": {"name": "r²SCAN+rVV10, with Löwdin's projections of the states", "program": "our DFT code", "known_error": "In our tests on 61 crystals, our DFT code and VASP agreed within 0.05 eV on a centre and 1 point on a share nine times in ten, but another choice of orbitals often changes a share by 10 to 60% of itself, and typically moves a centre by 0.1 eV, or by 0.3 for an early metal's d and 0.7 for a metal's p."}, "notes": ["Our DFT code projects the states on free atoms' orbitals, made orthogonal by Löwdin's method, and our own script averages over energy, so counts and shares are approximate.", "A shell's centre is the mean energy of the middle 80% of its filled states, over all its element's atoms, and its marks are the means around their 10% and 90% points. Its count includes its share of the bonds, so a formally empty shell has one too.", "Energies are from the valence-band top, and states are counted down to −17 eV. A shell may have gaps between its marks, so its centre is a mean and needn't be a level. Weight in a distant band can pull a mark far out, and the centre too.", "The shares of the highest filled and the lowest empty state are means over any states that are degenerate with them. Those within 0.3 eV can differ, since a flatter band nearby can outweigh that state.", "The empty d shell of Cs isn't projected on, so the other atoms' shares take in part of that weight.", "These states are calculated without spin–orbit coupling, which would split Cs 5p and Rb 4p.", "The remaining notes are on the crystal's structure and ground state.", "The gap of a halide in r²SCAN+rVV10 is typically 25 to 35% too narrow, by our tests."], "caution": "Some of these results are doubtful; see the notes after them.", "structure": {"cell": {"a": 19.944, "b": 4.544, "c": 9.176, "beta": 103.82}, "sites": [["Cs", "2a", 0, 0, 0], ["Rb", "4i", 0.3326, 0, 0.6655], ["K", "2c", 0, 0, 0.5], ["K", "4i", 0.3339, 0, 0.169], ["Cl", "4i", 0.164, 0, 0.5897], ["Cl", "4i", 0.1739, 0, 0.0781], ["Cl", "4i", 0.4973, 0, 0.2701]], "relaxed_in": "r²SCAN+rVV10", "starting_structure": "a calculated one from the Alexandria database"}, "values": {"filled_shells": {"Cs 5p": {"electrons_per_atom": 6.0, "centre_eV": -5.77, "lower_mark_eV": -5.9, "upper_mark_eV": -5.4}, "Rb 4p": {"electrons_per_atom": 6.0, "centre_eV": -8.29, "lower_mark_eV": -8.4, "upper_mark_eV": -8.2}, "K 3p": {"electrons_per_atom": 6.0, "centre_eV": -10.84, "lower_mark_eV": -11.0, "upper_mark_eV": -10.7}, "Cl 3p": {"electrons_per_atom": 5.8, "centre_eV": -0.38, "lower_mark_eV": -0.8, "upper_mark_eV": -0.1}}, "shares_within_0.3_eV_of_the_valence_band_top_percent": {"Cl 3p": 97, "the rest": 3}, "shares_within_0.3_eV_of_the_conduction_band_bottom_percent": {"Cl 3p": 2, "the rest": 98}, "shares_of_the_highest_filled_state_percent": {"Cl 3p": 98, "the rest": 2}, "shares_of_the_lowest_empty_state_percent": {"the rest": 100}}, "ground_state": {"method": "r²SCAN+rVV10", "program": "our DFT code", "energy_above_hull_meV_per_atom": 17, "magnetic_order": "none"}, "notes_on_the_results": {"notes": ["The highest energy at which Cs 5p holds most of the states is −5.59 eV, and the next band begins 4.60 eV above that. The highest energy at which Rb 4p holds most of the states is −8.19 eV, and the next band begins 2.20 eV above that. The highest energy at which K 3p holds most of the states is −10.64 eV, and the next band begins 2.25 eV above that.", "The rest of the states lies in shells that aren't named, such as most elements' outer s, or in no orbital, as between the atoms. At the conduction-band bottom it is so large that the named shells are a poor description. Most metals' empty p shells aren't projected on, so their neighbours' counts and shares take in part of that weight."]}, "run_times": {"this_property": ["Our DFT code, r²SCAN+rVV10 single point with density of states (12 atoms, 108 k-points, 1,183-point k-mesh for the density of states): 98 s on 16 vCPUs (Intel Xeon)."]}}